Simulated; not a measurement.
{"formula": "C10H10Cl10Cu3N2", "space_group": "P-1", "property": "band gap", "method": {"name": "HSE06, without phonons or spin–orbit coupling", "program": "dft", "known_error": "In our tests on 44 magnetic insulators of 3d metals, HSE06 missed the measured gap, mostly an edge of absorption, by 0.7 eV on average, and was usually too wide."}, "notes": ["The least direct gap is taken within one spin.", "Excitations within a partly filled d shell can absorb light far below this gap.", "Coordinates of k are in the reciprocal axes of the conventional cell.", "The remaining notes are on the crystal's structure and ground state.", "r²SCAN binds monovalent Cu in halides too weakly against divalent Cu and the metal, by 0.3 to 0.5 eV for each Cu atom in our tests against measurement. So it makes the real CuCl, CuBr and CuI unstable, and halides with less Cu too stable.", "r²SCAN+rVV10 can choose the wrong magnetic order, or give one to a crystal that really has none."], "caution": "The crystal's structure or ground state is in some doubt; see the notes after the results.", "structure": {"cell": {"a": 3.818, "b": 11.047, "c": 12.443, "alpha": 102.51, "beta": 93.87, "gamma": 98.7}, "sites": [["N", "2i", 0.3943, 0.2886, 0.5615], ["H", "2i", 0.0494, 0.8327, 0.2547], ["H", "2i", 0.0965, 0.1129, 0.549], ["H", "2i", 0.3134, 0.5332, 0.4217], ["H", "2i", 0.4494, 0.2631, 0.4805], ["H", "2i", 0.4349, 0.4621, 0.2254], ["Cu", "1a", 0, 0, 0], ["Cu", "2i", 0.2435, 0.8687, 0.752], ["C", "2i", 0.1145, 0.2356, 0.7115], ["C", "2i", 0.1916, 0.2039, 0.6037], ["C", "2i", 0.2518, 0.3561, 0.774], ["C", "2i", 0.4601, 0.443, 0.7285], ["C", "2i", 0.4733, 0.5946, 0.3801], ["Cl", "2i", 0.1106, 0.1928, 0.1204], ["Cl", "2i", 0.1368, 0.6745, 0.6403], ["Cl", "2i", 0.1544, 0.3966, 0.9077], ["Cl", "2i", 0.3831, 0.055, 0.3583], ["Cl", "2i", 0.3785, 0.0616, 0.8816]], "relaxed_in": "r²SCAN+rVV10", "starting_structure": "a measured one from the Crystallography Open Database"}, "values": {"band_gap_eV": 2.83, "gap_type": "between opposite spins", "valence_top_at": "zone-boundary point k = (0, 0, 0.5)", "conduction_bottom_at": "zone-boundary point k = (0.5, −0.5, 0)", "least_direct_gap_eV": 2.89, "least_direct_gap_at": "zone-boundary point k = (0, 0, 0.5)", "sizes_of_the_largest_moments_within_atomic_spheres_μB": {"Cu": 0.66, "Cl": 0.13}}, "ground_state": {"method": "r²SCAN+rVV10", "program": "dft", "energy_above_hull_meV_per_atom": 162, "band_gap_eV": 1.16, "magnetic_order": "ferrimagnetic", "kind_of_order_is_decided_in_this_method": false}, "notes_on_the_results": {"notes": ["The valence top is in the majority spin, and the conduction bottom in the other.", "The remaining notes are on the crystal's structure and ground state.", "The magnetic order is undecided, since the lowest states are too close to rank with confidence.", "In its magnetic order, a distortion shifts atoms by up to 0.01 Å, which is averaged out in the structure that is given."]}, "run_times": {"this_property": ["HSE06 single point with band energies (35 atoms, 20 k-points, bands at 5 k-points, spin-polarised): 84 s on 32 vCPUs (Intel Xeon)."]}}